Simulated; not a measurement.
{"formula": "AgCuIn2Te2Se2", "space_group": "C2", "property": "band gap", "method": {"name": "HSE06, without phonons or spin–orbit coupling, but for the values that name the coupling", "program": "dft", "known_error": "In our tests on 80 compounds of Cu or Ag, HSE06 missed the measured gap by 0.35 eV on average, and was usually too narrow."}, "notes": ["The change that spin–orbit coupling makes to the gap is from HSE06 made self-consistent with it.", "The remaining notes are on the crystal's structure and ground state.", "The ground state's two gaps alone don't show whether spin–orbit coupling has inverted the bands."], "structure": {"cell": {"a": 8.601, "b": 12.203, "c": 6.131, "beta": 134.63}, "sites": [["Ag", "2a", 0, 0, 0], ["Cu", "2b", 0, 0.2774, 0.5], ["In", "2a", 0, 0.5085, 0], ["In", "2b", 0, 0.7693, 0.5], ["Te", "4c", 0.2244, 0.1469, 0.961], ["Se", "4c", 0.2337, 0.384, 0.4908]], "relaxed_in": "r²SCAN+rVV10", "starting_structure": "a calculated one from the Materials Project"}, "values": {"band_gap_eV": 0.78, "gap_type": "direct", "valence_top_at": "Γ", "conduction_bottom_at": "Γ", "least_direct_gap_eV": 0.78, "band_gap_with_spin_orbit_eV": 0.61, "least_direct_gap_with_spin_orbit_eV": 0.61}, "ground_state": {"method": "r²SCAN+rVV10", "program": "dft", "energy_above_hull_meV_per_atom": 26, "band_gap_eV": 0.23, "band_gap_with_spin_orbit_eV": 0.11, "magnetic_order": "none"}, "run_times": {"this_property": ["HSE06 single point with band energies, 5 runs (8 atoms): from 24 s (45 k-points, bands at 2 k-points) to 47 s (45 k-points, bands at 5 k-points) on 16 vCPUs (AMD EPYC), summing to 2.9 min.", "HSE06 single point, 3 runs (8 atoms): from 44 s (45 k-points) to 96 s (32 k-points) on 16 vCPUs, summing to 3.5 min.", "HSE06 single point (8 atoms, 32 k-points): 14 s on 16 vCPUs (AMD EPYC).", "HSE06+SOC single point (8 atoms, 45 k-points): 2.1 min on 16 vCPUs (AMD EPYC).", "HSE06+SOC single point with band energies (8 atoms, 45 k-points, bands at 5 k-points): 2.4 min on 32 vCPUs (AMD EPYC).", "Together these used 3.6 vCPU-hours."]}}